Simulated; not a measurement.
{"formula": "Nb14WFe", "space_group": "Cmmm", "property": "Bader charges", "method": {"name": "r²SCAN, with Bader's analysis of the density", "program": "our DFT code", "known_error": "In our tests on over 100 crystals, our DFT code's and VASP's mean charges of an element differed by 0.01 e in the median, and by about 0.3 e at most, in perchlorates, where our DFT code's match a calculation with all the electrons."}, "notes": ["Sites are numbered by element in the order of the structure's list, and are given only where an element's atoms differ by 0.05 e or more.", "A Bader charge is not an oxidation state: in a salt it's usually smaller, and in an alloy it also counts how the atoms share the space.", "Our own script averages the atoms' charges, and gives any maximum of the density on a bond between two like atoms of a non-metal or metalloid to those atoms.", "Electrons between the atoms, as in an electride, count as an atom's unless the density has a maximum there.", "The values leave out spin–orbit coupling.", "The remaining notes are on the crystal's structure and ground state.", "r²SCAN puts the magnetic metals Cr, Fe and Co too low in energy beside many of their compounds, so one that has been made can seem unstable, most of all where that element is among its competing phases.", "r²SCAN can give a metal moments that are too large, or that the real one lacks, and can choose the wrong order."], "values": {"mean_charges_e": {"Nb": 0.12, "W": -1.0, "Fe": -0.67}, "charges_of_unlike_sites_e": {"Nb1": 0.02, "Nb2": 0.01, "Nb3": -0.02, "Nb4": 0.37, "Nb5": 0.04, "Nb6": 0.19}, "mean_basin_volumes_Å3": {"Nb": 17.3, "W": 20.8, "Fe": 15.9}}, "structure": {"cell": {"a": 6.538, "b": 9.219, "c": 9.276}, "sites": [["Nb", "2a", 0, 0, 0], ["Nb", "2b", 0.5, 0, 0], ["Nb", "4e", 0.25, 0.25, 0], ["Nb", "4f", 0.25, 0.25, 0.5], ["Nb", "8n", 0, 0.25, 0.2514], ["Nb", "8o", 0.25, 0, 0.2617], ["W", "2c", 0.5, 0, 0.5], ["Fe", "2d", 0, 0, 0.5]], "relaxed_in": "r²SCAN", "starting_structure": "a guess, made by putting other elements into a known structure and scaling its cell"}, "ground_state": {"method": "r²SCAN", "program": "our DFT code", "energy_above_hull_meV_per_atom": 31, "magnetic_order": "antiferromagnetic"}, "run_times": {"this_property": ["Our DFT code, r²SCAN single point with Bader charges (32 atoms, 384 k-points, spin-polarised): 2.8 min on 16 vCPUs (AMD EPYC)."]}}